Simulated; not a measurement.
{"formula": "C4H8ClN3O", "space_group": "P2_1/c", "property": "Bader charges", "method": {"name": "r²SCAN+rVV10, with Bader's analysis of the density", "program": "our DFT code", "known_error": "In our tests on over 100 crystals, our DFT code's and VASP's mean charges of an element differed by 0.01 e in the median, and by about 0.3 e at most, in perchlorates, where our DFT code's match a calculation with all the electrons."}, "notes": ["Sites are numbered by element in the order of the structure's list, and are given only where an element's atoms differ by 0.05 e or more.", "A Bader charge is not an oxidation state: in a salt it's usually smaller, and in an alloy it also counts how the atoms share the space.", "Our own script averages the atoms' charges, and gives any maximum of the density on a bond between two like atoms of a non-metal or metalloid to those atoms.", "The remaining notes are on the crystal's structure and ground state.", "In a crystal of molecules, the gap in r²SCAN+rVV10 was typically 35 to 45% narrower than by G₀W₀ in our tests."], "values": {"mean_charges_e": {"C": 1.0, "H": 0.25, "O": -1.23, "N": -1.32, "Cl": -0.76}, "charges_of_unlike_sites_e": {"C1": 0.31, "C2": 1.54, "C3": 0.33, "C4": 1.8, "H1": 0.14, "H2": 0.05, "H3": 0.1, "H4": 0.09, "H5": 0.08, "H6": 0.52, "H7": 0.5, "H8": 0.51, "N1": -1.3, "N2": -1.32, "N3": -1.35}, "mean_basin_volumes_Å3": {"C": 6.7, "H": 4.7, "O": 19.6, "N": 14.1, "Cl": 33.2}}, "structure": {"cell": {"a": 8.387, "b": 7.698, "c": 12.09, "beta": 125.07}, "sites": [["C", "4e", 0.0955, 0.2415, 0.1968], ["C", "4e", 0.1567, 0.0729, 0.1683], ["C", "4e", 0.1744, 0.5531, 0.1823], ["C", "4e", 0.2812, 0.2049, 0.6184], ["H", "4e", 0.0633, 0.7503, 0.36], ["H", "4e", 0.0256, 0.5921, 0.1419], ["H", "4e", 0.1596, 0.2543, 0.3048], ["H", "4e", 0.2264, 0.6323, 0.1346], ["H", "4e", 0.2653, 0.576, 0.2915], ["H", "4e", 0.3278, 0.0285, 0.0925], ["H", "4e", 0.3868, -0.0071, 0.5783], ["H", "4e", 0.4549, 0.1947, 0.5506], ["O", "4e", 0.1159, 0.5732, 0.6805], ["N", "4e", 0.1749, 0.1293, 0.6541], ["N", "4e", 0.2694, 0.1185, 0.1229], ["N", "4e", 0.3813, 0.1256, 0.5807], ["Cl", "4e", 0.4179, 0.7108, 0.5482]], "relaxed_in": "r²SCAN+rVV10", "starting_structure": "a measured one from the Crystallography Open Database"}, "ground_state": {"method": "r²SCAN+rVV10", "program": "our DFT code", "energy_above_hull_meV_per_atom": 140, "magnetic_order": "none"}, "run_times": {"this_property": ["Our DFT code, r²SCAN+rVV10 single point with Bader charges (68 atoms, 60 k-points): 29 s on 16 vCPUs (AMD EPYC)."]}}